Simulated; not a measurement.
{"step": "Ni(CH3)Cl* → NiCl* + CH3*", "face": "NiAl(110)", "about": "Part of a network of reactions for the thermal atomic layer deposition of NiAl on itself. The slab was cut from the crystal at rev-vdW-DF2's lattice (a = 2.881 Å), and is 6.2 Å thick, with its lowest 50% of atoms held and Al and Ni outermost. In rev-vdW-DF2 it had the lowest surface energy of 8 endings of 5 low-index faces that aren't polar, each in its smallest cell, at chemical potentials midway between those of the film's equilibria with its two neighbouring solids. In rev-vdW-DF2's tests of this slab with Cl, CO and an adatom, a finer k-mesh than the energies' moved an energy of adsorption by up to 0.02 eV (1.2%), a wider cell (where the site was the same) by 0.01 eV (1.1%), and more held layers by 0.04 eV (2.9%), where the percentages are of those energies' mean size.", "method": "Plane-wave PAW DFT in our DFT code. rev-vdW-DF2 made the structures and vibrations, from starts that learned potentials proposed, and r²SCAN+rVV10, optB88-vdW and RPBE are single points on those structures. optB88-vdW is close kin to rev-vdW-DF2, so their agreement shows little, and RPBE has no dispersion, so it binds large fragments too weakly. A star marks what is adsorbed. Each fragment is alone in its cell on a clean face, where a film that grows is crowded and rough. Energies are electronic, with no zero-point energy unless they say so. The slab is Al32Ni32, with its lowest 32 atoms held, in a cell of 0.94 nm² by 22.5 Å, with a dipole correction. Its k-mesh is 2×2 shifted for structures and 3×3 for energies, which are extrapolated from a Gaussian smearing of 0.2 eV. Each energy had a search for lower electronic states. rev-vdW-DF2's also tested for a magnet, and the other methods have spin only where it found one. Wavenumbers are with the slab held still, so by the reduced mass the stretch of a bond to one of its atoms is too low, by up to about half where that atom is much the lighter. Reactants and products are each at their lowest found, and apart, from runs that aren't among those timed here. Atoms count as bonded within 1.22 times the sum of their covalent radii plus 0.1 Å, and hollows of different stacking aren't told apart.", "search": "The learned potential PET-MAD began 18 scans and 40 guesses with the bonds half made, and refined the lowest, which it also tried at 24 other places. Another learned potential climbed from 32 copies of the lowest tops. DFT tried 4 of the lowest paths, and a lower one may exist. Moves between sites and conformers are taken to be faster than the step. One calculator jumped between all these structures, which is the likely cause of any warning on its trajectory's energy.", "known_errors": ["Against 15 barriers of small molecules on Ru, Rh, Ir and NiAl, derived from measurements (three are those of functionals that match molecular beams, one of them RPBE), the mean absolute error was 0.41 eV (46% of the mean size) in rev-vdW-DF2, 0.50 (55%) in r²SCAN+rVV10, 0.35 (39%) in optB88-vdW and 0.16 (18%) in RPBE. On average rev-vdW-DF2 put the 7 from the gas 0.56 eV (77%) too low, the 5 splittings on the surface 0.29 eV (31%) too low and the 3 recombinations 0.28 eV (22%) too high. In rev-vdW-DF2, 29 differences between them of over 0.2 eV (0.87 on average) were 58% off, and 86% had the right sign. So rev-vdW-DF2 missed our pass mark (0.2 eV and 25%, with differences under 50% off and 85% right in sign). RPBE met it. Trends between faces are barely tested. No measured case had a halogen, a precursor or a large ligand, or was on Mo or a silicide.", "In all 26 whole reactions that were checked against tabulated enthalpies (of metal halides, carbonyls and RuO₄), all four methods put the way from the gaseous precursor to the film too far uphill, by a mean 1.6 to 1.9 eV a molecule (47% to 57% of the mean size). Their spread doesn't show this error, and how it's shared among the steps is unknown.", "A random 162 steps were searched again on PET-MAD alone, about three times as hard and from another seed. In rev-vdW-DF2 its top was over 0.1 eV lower (about 14% of a typical barrier) in 24, and that much higher in 11. Only 10 of the lower ones were converged saddles that lead to the products, and those were at most 0.5 eV lower.", "As a test of the program alone, VASP made r²SCAN+rVV10 single points on the same structures for 1099 steps of smaller fragments without spin. Its barriers differed from our DFT code's by a mean 0.004 eV (0.6% of their mean size), and by at most 0.03."], "outcome": "The top is a saddle that was converged on DFT's forces, with a negative curvature along its mode. DFT relaxations from its two sides gave the structures before and after it. Those could stop at 0.05 eV/Å, so either may be a shelf and no true minimum.", "top_above_the_reactants_eV": {"rev-vdW-DF2": 0.59, "r²SCAN+rVV10": 0.59, "optB88-vdW": 0.61, "RPBE": 0.62, "range": "0.03 eV, 5% of their mean size (0.02 eV without RPBE)"}, "reaction_energy_eV": {"rev-vdW-DF2": 0.35, "r²SCAN+rVV10": 0.33, "optB88-vdW": 0.39, "RPBE": 0.45, "range": "0.12 eV, 32% of their mean size (0.06 eV without RPBE)", "signs": "agree"}, "rates": {"about": "By transition-state theory, at kT/h over the highest in free energy of the top and the two sides, with no tunnelling, diffusion or count of equivalent paths. Where two fragments meet, a constant is per site, and is to be multiplied by both coverages. The adsorbate's atoms vibrate harmonically on a rigid slab, with imaginary modes and those under 50 cm⁻¹ raised to that, which understates the entropy of what is loosely bound.", "°C": [200, 300, 400], "forward": {"rev-vdW-DF2_zero_point_change_to_the_top_eV": -0.01, "rev-vdW-DF2_prefactor_over_the_top_at_300_°C_per_s": "2.2e+12", "log10_rate_constant_per_s": {"rev-vdW-DF2": [6.1, 7.2, 8.0], "r²SCAN+rVV10": [6.2, 7.3, 8.0], "optB88-vdW": [6.0, 7.1, 7.9], "RPBE": [5.8, 7.0, 7.8], "range": [0.4, 0.3, 0.2], "range_without_RPBE": [0.2, 0.2, 0.1]}}, "backward": {"rev-vdW-DF2_zero_point_change_to_the_top_eV": 0.0, "rev-vdW-DF2_prefactor_over_the_top_at_300_°C_per_s": "8.8e+12", "log10_rate_constant_per_s": {"rev-vdW-DF2": [10.4, 10.9, 11.2], "r²SCAN+rVV10": [10.2, 10.7, 11.0], "optB88-vdW": [10.7, 11.1, 11.4], "RPBE": [11.1, 11.4, 11.7], "range": [0.9, 0.7, 0.7], "range_without_RPBE": [0.5, 0.4, 0.4]}}}, "in_rev-vdW-DF2": {"apart": {"Ni(CH3)Cl*": "Ni to 2 Al and 2 Ni; C to 1 Al; Cl to 1 Al", "NiCl*": "Ni to 2 Al and 2 Ni; Cl to 1 Al", "CH3*": "C to 1 Al and 2 Ni"}, "along_the_path": {"before": {"eV_against_the_top_on_the_structures_mesh": -0.36, "parting_Ni1–C2_Å": 1.99, "bonded": "Ni to 2 Al and 2 Ni; C to 1 Ni; Cl to 1 Ni"}, "top": {"eV_against_the_top_on_the_structures_mesh": 0.0, "parting_Ni1–C2_Å": 2.69, "bonded": "Ni to 2 Al and 2 Ni; C to 1 Al and 1 Ni"}, "after": {"eV_against_the_top_on_the_structures_mesh": -0.1, "parting_Ni1–C2_Å": 3.27, "bonded": "Ni to 2 Al and 2 Ni; C to 1 Al and 2 Ni"}}, "at_the_top": {"bonds_to_the_slab_Å": {"Ni1–Ni(s)": [2.32, 2.37], "Ni1–Al(s)": [2.44, 2.45], "C2–Ni(s)": [2.06], "C2–Al(s)": [2.35]}, "own_bonds_Å": {"C2–H3": 1.1, "C2–H4": 1.12, "C2–H5": 1.12, "Ni1–Cl6": 2.09}, "bader_charge_e": -1.3, "bader_charges_e": {"Ni1": -0.37, "C2": -0.44, "H3": 0.03, "H4": -0.02, "H5": 0.03, "Cl6": -0.52}, "work_function_eV": {"clean": 4.89, "with_it": 5.41}, "d_band_centre_of_the_bonded_atoms_when_clean_eV": -1.53, "largest_move_of_a_slab_atom_Å": 0.41, "wavenumbers_cm-1": "78i 10 70 131 137 148 175 230 377 390 594 686 1232 1330 1371 2743 2799 2946", "structure_Å": "Ni1 0.00 0.00 1.46; C2 0.98 2.49 1.80; H3 1.94 2.92 2.13; H4 0.20 3.22 2.11; H5 0.78 1.63 2.48; Cl6 -0.65 -0.94 3.22; Al(s) -1.58 1.16 0.01; Al(s) 1.66 -1.10 0.05; Ni(s) 1.10 1.50 -0.01; Ni(s) -0.92 -1.37 -0.16; Al(s) 0.02 3.63 -0.01"}}, "run_times": ["a search for a fragment's poses with the learned potential PET-MAD (70 atoms): 341 s on 16 vCPUs (AMD EPYC).", "a search for a step's saddles with the learned potential PET-MAD (70 atoms): 901 s on 16 vCPUs (AMD EPYC).", "rev-vdW-DF2 search for a saddle and its ends in our DFT code, with the learned potential PET-MAD choosing the steps, 2 runs (70 atoms): 331 to 597 s each on 16 vCPUs (AMD EPYC).", "rev-vdW-DF2 relaxation of a slab in our DFT code (64 atoms): 23 s on 16 vCPUs (AMD EPYC).", "rev-vdW-DF2 single point on a slab in our DFT code, with a search for lower electronic states, 3 runs (64 to 70 atoms): 11 to 204 s each on 16 vCPUs (AMD EPYC).", "r²SCAN+rVV10 single point on a slab in our DFT code, with a search for lower electronic states, 2 runs (64 to 70 atoms): 71 to 158 s each on 16 vCPUs (AMD EPYC).", "optB88-vdW single point on a slab in our DFT code, with a search for lower electronic states, 2 runs (64 to 70 atoms): 18 to 42 s each on 16 vCPUs (AMD EPYC).", "RPBE single point on a slab in our DFT code, with a search for lower electronic states, 2 runs (64 to 70 atoms): 17 to 38 s each on 16 vCPUs (AMD EPYC).", "searches for saddles and their ends with a learned potential, and not DFT (70 atoms): 21 s on one shared H100.", "rev-vdW-DF2 force constants of an adsorbate by finite differences in our DFT code (70 atoms): 396 s on 16 vCPUs (AMD EPYC)."]}